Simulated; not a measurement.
{"formula": "Fe3Co4Rh", "space_group": "P4/mmm", "property": "Bader charges", "method": {"name": "r²SCAN, with Bader's analysis of the density", "program": "our DFT code", "known_error": "In our tests on over 100 crystals, our DFT code's and VASP's mean charges of an element differed by 0.01 e in the median, and by about 0.3 e at most, in perchlorates, where our DFT code's match a calculation with all the electrons."}, "notes": ["Sites are numbered by element in the order of the structure's list, and are given only where an element's atoms differ by 0.05 e or more.", "A Bader charge is not an oxidation state: in a salt it's usually smaller, and in an alloy it also counts how the atoms share the space.", "Our own script averages the atoms' charges, and gives any maximum of the density on a bond between two like atoms of a non-metal or metalloid to those atoms.", "Electrons between the atoms, as in an electride, count as an atom's unless the density has a maximum there.", "The remaining notes are on the crystal's structure and ground state.", "r²SCAN puts the magnetic metals Cr, Fe and Co too low in energy beside many of their compounds, so one that has been made can seem unstable, most of all where that element is among its competing phases.", "r²SCAN can give a metal moments that are too large, or that the real one lacks, and can choose the wrong order."], "caution": "The crystal's structure or ground state is in some doubt; see the notes after the results.", "structure": {"cell": {"a": 4.004, "c": 5.866}, "sites": [["Fe", "1a", 0, 0, 0], ["Fe", "1b", 0, 0, 0.5], ["Fe", "1c", 0.5, 0.5, 0], ["Co", "4i", 0, 0.5, 0.2392], ["Rh", "1d", 0.5, 0.5, 0.5]], "relaxed_in": "r²SCAN", "starting_structure": "a calculated one from the Alexandria database"}, "values": {"mean_charges_e": {"Fe": 0.32, "Co": -0.08, "Rh": -0.64}, "charges_of_unlike_sites_e": {"Fe1": 0.27, "Fe2": 0.4, "Fe3": 0.27}, "mean_basin_volumes_Å3": {"Fe": 10.8, "Co": 11.4, "Rh": 15.7}}, "ground_state": {"method": "r²SCAN", "program": "our DFT code", "energy_above_hull_meV_per_atom": 34, "magnetic_order": "ferromagnetic"}, "notes_on_the_results": {"notes": ["The remaining notes are on the crystal's structure and ground state.", "The ground state leaves out spin–orbit coupling, which is strong on Rh, and can change or remove the moments, and with them the order and any gap."]}, "run_times": {"this_property": ["Our DFT code, r²SCAN single point with Bader charges (8 atoms, 864 k-points, spin-polarised): 2.2 min on 4 vCPUs (Intel Xeon)."]}}